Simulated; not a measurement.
{"formula": "BAs", "space_group": "F-43m", "property": "point defect", "of": {"defect": "As on B's site"}, "method": {"name": "r²SCAN supercell at one k-point, searched from several starting structures in PBEsol, corrected for its size, and set against HSE06's band edges, with the energies of the states that are stable or nearly so from a larger supercell of 128 atoms", "program": "VASP 6.6.1, with our DFT code for the band edges and the permittivity, and pydefect 0.10.1 for the correction", "known_error": "This sort of defect wasn't checked systematically, but donors' levels deeper than 0.1 eV were 0.4 eV from measured ones on average, and anion vacancies' 0.6 eV; formation energies were 0.5 eV off for Schottky and Frenkel pairs, nearly all in halides, and a like calculation of neutral oxygen vacancies was 0.8 eV off; those tests had no larger supercell."}, "notes": ["Charges from +2 to 0 were calculated, in a supercell of 54 atoms whose images lie 10.1 Å apart. There, at one mean-value k-point, away from Γ, VASP relaxed nine defect structures with PBEsol, and then, with r²SCAN, the best at each charge that the defect held. A relaxation stops, often at its first step in the second functional, once it is predicted to gain under 4 meV more in the first or 8 meV in the second, and that gain is counted. One that runs out of steps may have up to 50 meV left. The size correction (after Kumagai and Oba) uses a static permittivity of 9.4.", "Only the nearest neighbours are listed, so longer bonds may be left out.", "The remaining notes are on the crystal's structure and ground state.", "The gap in r²SCAN is typically 20 to 30% too narrow, by our tests."], "caution": "Some of these results are doubtful; see the notes after them.", "structure": {"cell": {"a": 4.784}, "sites": [["B", "4a", 0, 0, 0], ["As", "4c", 0.25, 0.25, 0.25]], "relaxed_in": "r²SCAN", "starting_structure": "a measured one from the Crystallography Open Database"}, "values": {"host_band_gap_eV": 1.83, "stable_charges": [2, 1, 0], "further_charges_may_be_stable": true, "transition_levels": [{"charges": "+2/+1", "above_valence_band_eV": 0.74, "below_conduction_band_eV": 1.09}, {"charges": "+1/0", "above_valence_band_eV": 1.25, "below_conduction_band_eV": 0.58}], "formation_energy_with_fermi_level_at_valence_band_top_eV": {"+2": 1.96, "+1": 2.69, "0": 3.94}, "formation_energy_with_fermi_level_in_mid_gap_eV": 3.61, "growth_for_these_energies": {"favours_the_defect": "most", "chemical_potentials_from_elements_at_0_K_eV": {"As": 0.0, "B": -0.24}, "in_equilibrium_with": ["the phases into which the crystal would decompose, in its place", "elemental As"]}, "unpaired_electrons": {"+2": 0, "+1": 1, "0": 0}, "capture_of_a_carrier": {"charge_before": 2, "captures": "electron", "zero_phonon_line_eV": 1.09, "relaxation_energy_eV": 0.1, "mean_phonon_energy_meV": 45, "huang_rhys_factor": 2.2, "classical_barrier_to_nonradiative_capture_eV": 2.47, "emission_peak_if_radiative_eV": 0.99, "emission_width_at_300_K_eV": 0.19}}, "ground_state": {"method": "r²SCAN", "program": "our DFT code", "energy_above_hull_meV_per_atom": 19, "magnetic_order": "none"}, "notes_on_the_results": {"notes": ["Aligned by the mean electrostatic potential, HSE06's valence-band top lies 0.30 eV below r²SCAN's, and its conduction-band bottom 0.16 eV above r²SCAN's, whose gap is 1.38 eV with the supercell's settings. Unless it is said below, a deep level stays put while those edges move, so its depth changes by that edge's shift.", "With r²SCAN, VASP also relaxed the states that are stable or nearly so in a larger supercell, of 128 atoms whose images lie 13.5 Å apart, and corrected them likewise. That changed their energies by −0.05 eV at +2, −0.12 eV at +1 and −0.21 eV at 0. The results include those changes, while the structures, the relaxation that follows a capture and any other state's energy are the first cell's. Counting from the valence-band top, the first cell alone gave (+2/+1) at 0.80 eV; (+1/0) at 1.35 eV. A still larger cell might move the formation energy by up to as much again, either way.", "At a charge of +2, it has 4 As at 2.33 Å, where B had 4 As at 2.07 Å. At a charge of +1, with one unpaired electron and 60% of the atoms' spin on three As, it has 4 As at 2.35 Å, where B had 4 As at 2.07 Å. At a charge of 0, it has 4 As at 2.36 to 2.39 Å, where B had 4 As at 2.07 Å.", "These energies put the crystal 19 meV per atom above its competing phases of other formulas, which is within the functional's error, so it is taken as level with them, which narrows the chemical potentials' range or fixes them.", "At a charge of +2 the defect can capture an electron from the conduction-band bottom, which frees 1.09 eV. The atoms then move, by 1.1 amu^½ Å in mass-weighted distance, and give 0.10 eV to phonons, so the emission peaks at 0.99 eV. By the forces that set off that motion, the phonons' mean energy is 45 meV, and so the Huang–Rhys factor is 2.2. That makes the band 0.16 eV wide at half its height in the cold, and 0.19 eV at 300 K. The two states' parabolas cross 2.5 eV up, which is the classical barrier to capture without light. Any error in HSE06's gap passes into these energies. Stiff modes rule the phonons' mean energy, so the Huang–Rhys factor is a lower bound. In our tests in GaN, this method's emission peaks were 0.15 to 0.9 eV too low.", "No run was made at a negative charge, since the search stops where PBEsol shows no level of the defect's own for more electrons, so such a state isn't ruled out."]}, "run_times": {"this_property": ["Our DFT code, r²SCAN single point (2 atoms, 7×7×7 k-mesh): 3 s on 4 vCPUs (AMD EPYC).", "Our DFT code, HSE06 single point with band energies (2 atoms, 8×8×8 k-mesh, bands at 2 k-points): 8 s on 16 vCPUs (AMD EPYC).", "Our DFT code, r²SCAN single point with band energies (2 atoms, 9×9×9 k-mesh, bands at 4 k-points): 4 s on 4 vCPUs (AMD EPYC).", "Our DFT code, r²SCAN DFPT Γ-point phonons, permittivity and Born charges with their ground state (2 atoms, 7×7×7 k-mesh, 7×7×7 k-mesh for the density and further k-points of its own for the field's response): 9 s on 4 vCPUs (AMD EPYC).", "pydefect, finite-size charge corrections, 9 runs: 2 to 3 s each on 4 vCPUs, summing to 19 s.", "Its runs, timed or not, include those on the perfect crystal, and any on an element, but not those behind its hull of competing phases."]}}